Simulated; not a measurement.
{"material": "amorphous SiO₂/largely crystalline HfO₂ with an oxide layer of 75% Zr and 25% Sr", "family": "dipole layers between amorphous silica and largely crystalline hafnia", "design": {"dopant": "Sr", "codopant": "Zr", "share": 75}, "added_cations_1e14_per_cm2": {"Sr": 1.81, "Zr": 5.44}, "method": "Learned potentials made this structure. NEP89 quenched the two films, and PET-MAD relaxed them, and then, with every mass set to 25 u, melted the middle of the stack at 5000 K, held it at 3200 K for 4.5 ps, cooled it to 1400 K in 9 ps and then to 100 K, and relaxed it. r²SCAN at 500 eV (PAW, Γ point, dipole correction) then relaxed it for up to 12 steps, towards 0.12 eV/Å. Atoms tagged 0 stayed where the potentials put them, and those tagged 2 moved as one body. The undoped stacks' and crystalline oxides' values were calculated beforehand in the DFT code, with the same PAW files. A threshold shift is the vacuum step of a blank, which is the same stack with a layer of HfO₂, less this stack's.", "check_against_measurements": "This method missed its check: for six elements, differences between mean shifts were 0.32 V off, where 0.25 was allowed and predicting no change gives 0.44. That supports a large change's direction, and not its size. The other quantities are unchecked. Measured with Sr alone, in other stacks: the most negative of five caps of unknown dose (Kirsch et al., Applied Physics Letters, 2008), whose shifts were 0.25 to 0.6 V in size (Sivasubramani et al., VLSI Symposium 2007). No measured shift was compared for Zr.", "limits": "There is no silicon channel, gate metal or fixed charge, and the layer was put at the interface by hand. The potentials have no explicit long-range electrostatics. PET-MAD's energies favour large dipoles more than r²SCAN's do, so it probably exaggerates differences between layers. The slab's free faces can set its gap. The melt's height is fixed by an assumed volume for each oxide, which the added thickness mostly repeats.", "note": "This is one small glass. Its step scatters from glass to glass by 0.6 to 1.2 V, depending on the layer, so only the mean of many is a prediction. A state's shares are as the DFT code divides it among the atoms, and another division would give other shares.", "zero_of_the_shifts": "The blank only adds HfO₂ to HfO₂, which should shift nothing, yet its vacuum step lies 0.26 ± 0.05 V from that of the stack with no layer, for an unknown cause. So the zero of these shifts is unsure by about that much, and those from the blank were mostly more negative than the measured ones.", "threshold_shift_of_all_cells_V": {"mean": -0.429, "standard_error": 0.064, "cells": 127, "mean_from_the_stack_with_no_layer": -0.161}, "r2SCAN": {"vacuum_step_hafnia_less_silica_eV": -1.32, "slab_gap_eV": 3.95, "highest_filled_state_shares": {"O": 0.94, "Si": 0.01, "Hf": 0.03, "Zr": 0.01, "Sr": 0.01}, "lowest_empty_state_shares": {"O": 0.4, "Si": 0.0, "Hf": 0.6, "Zr": 0.0, "Sr": 0.0}, "threshold_shift_V": -0.502, "largest_force_left_eV_per_angstrom": 0.07, "dopants": {"Sr": {"effective_coordination_number": 5.37, "oxygen_bond_angstrom": 2.522, "share_of_its_oxygens_on_Si": 0.33, "share_of_its_oxygens_on_Hf": 0.44}, "Zr": {"effective_coordination_number": 4.96, "oxygen_bond_angstrom": 2.066, "share_of_its_oxygens_on_Si": 0.25, "share_of_its_oxygens_on_Hf": 0.71}}, "Si_O_Si_bridges": 44, "oxygens_on_one_Si": 8, "O_O_bonds": 0}, "structure_from_the_learned_potentials": {"cell_angstrom": [10.5, 10.5, 29.0], "elements": "O O Si O O O O O O Si Si Si Si O O Si O Si O O O Si Si O O Si O O Si O O O O Si O Si Si O O Si O O O O O O O O Si O O O Si O O O O Si Si Si Si O Si Si O O O O O Si O O Hf O O Hf O Hf Hf O O O Hf Hf O O Hf O Hf O Hf O O O Hf O Hf O O O O O Hf O O O O O O O O O O O O O O O O Hf O O Hf Hf O O O Hf O O Hf Hf O O O Hf O O Hf Hf O Hf Hf Hf O O O O O O O Zr O O Zr O O Zr Zr Zr Sr Sr O Zr O O", "tags": "1100100101001000111011101110101010011110011010010110010101100001001110102121212121212111222222121111122122221112111121111112112222112222122121221111111111111111111111", "positions_angstrom": [[0.654, 1.917, 15.076], [4.235, 8.541, 9.846], [0.344, 5.976, 6.139], [9.718, 9.804, 5.328], [2.592, 2.019, 9.431], [4.152, 6.838, 7.826], [7.251, 0.693, 5.212], [9.399, 4.773, 10.761], [0.529, 8.757, 7.446], [6.835, 10.488, 11.374], [0.458, 9.596, 8.818], [3.5, 6.407, 6.399], [3.501, 5.596, 11.175], [6.832, 5.11, 6.689], [0.654, 3.058, 7.871], [5.507, 4.121, 6.558], [6.809, 10.452, 9.724], [9.059, 8.439, 11.047], [7.855, 5.96, 8.872], [6.113, 8.684, 7.832], [0.424, 2.73, 10.505], [5.46, 4.046, 9.661], [8.051, 5.549, 10.404], [4.323, 5.068, 5.942], [10.415, 8.22, 11.921], [1.071, 8.857, 12.85], [4.024, 5.917, 12.645], [5.189, 3.599, 8.066], [1.005, 2.106, 9.113], [5.562, 2.706, 5.686], [4.594, 5.375, 9.991], [8.28, 10.356, 7.415], [7.21, 1.424, 12.076], [6.818, 10.139, 8.098], [4.544, 0.043, 5.296], [10.431, 0.601, 14.518], [3.303, 2.576, 10.769], [5.439, 10.076, 12.111], [9.615, 9.082, 9.64], [5.759, 1.071, 5.849], [3.595, 9.379, 7.446], [2.472, 6.755, 10.645], [6.867, 4.397, 10.462], [9.48, 6.137, 7.069], [3.069, 1.652, 12.073], [8.721, 3.647, 7.419], [3.735, 7.748, 5.437], [1.715, 9.168, 9.706], [0.486, 8.895, 5.812], [9.423, 2.711, 12.502], [8.199, 7.042, 11.057], [1.92, 6.02, 6.617], [4.563, 8.34, 8.25], [5.38, 4.53, 15.141], [1.916, 9.595, 5.367], [4.886, 2.751, 10.468], [0.292, 7.362, 5.243], [2.778, 8.34, 10.551], [8.121, 2.133, 13.212], [8.717, 0.44, 5.944], [3.476, 9.358, 5.818], [0.119, 4.393, 5.66], [10.071, 3.192, 6.655], [10.297, 3.766, 11.656], [9.642, 1.796, 5.942], [0.574, 0.648, 8.442], [2.56, 8.977, 12.076], [0.676, 10.402, 13.236], [10.216, 9.927, 15.619], [8.234, 5.179, 7.556], [8.075, 9.5, 11.766], [5.866, 0.78, 7.445], [6.672, 5.725, 22.261], [0.312, 7.231, 16.425], [4.924, 6.839, 21.97], [5.261, 2.788, 16.03], [6.671, 4.352, 23.733], [3.197, 1.423, 18.212], [1.425, 3.062, 23.361], [6.948, 8.435, 19.174], [3.174, 4.352, 23.732], [8.284, 0.101, 17.869], [8.424, 8.312, 23.357], [1.719, 8.839, 15.999], [1.426, 9.567, 21.775], [9.904, 8.367, 19.124], [8.349, 4.348, 19.681], [7.077, 3.64, 17.132], [3.172, 5.725, 22.259], [3.173, 9.602, 23.733], [10.174, 0.479, 22.257], [10.173, 4.355, 23.734], [3.174, 1.912, 23.788], [6.674, 7.161, 23.786], [1.282, 9.513, 19.558], [1.425, 4.316, 21.778], [3.184, 6.484, 18.191], [1.269, 2.503, 18.317], [3.138, 5.34, 20.104], [3.161, 2.58, 16.482], [8.954, 2.75, 18.781], [8.422, 4.317, 21.779], [8.424, 3.061, 23.361], [1.722, 7.595, 19.069], [10.174, 1.913, 23.785], [3.173, 7.161, 23.784], [4.924, 1.59, 21.971], [10.174, 7.164, 23.785], [6.653, 9.04, 15.171], [10.287, 5.179, 20.076], [6.707, 0.355, 20.06], [8.422, 9.566, 21.773], [1.167, 7.831, 14.102], [10.234, 0.217, 20.155], [7.457, 3.179, 14.209], [4.597, 7.706, 18.932], [8.423, 6.841, 21.97], [5.07, 2.459, 18.156], [9.837, 4.482, 16.081], [7.204, 1.888, 18.289], [3.258, 2.767, 19.851], [6.565, 5.54, 20.103], [1.054, 3.377, 16.43], [6.673, 0.476, 22.261], [8.8, 0.9, 14.177], [3.108, 10.489, 20.061], [10.173, 9.605, 23.727], [1.425, 8.312, 23.357], [4.923, 9.563, 21.776], [1.425, 1.593, 21.97], [8.482, 9.694, 19.622], [1.583, 3.968, 19.707], [4.924, 4.314, 21.776], [6.674, 1.911, 23.787], [6.674, 9.602, 23.732], [4.924, 8.309, 23.36], [1.51, 5.115, 18.005], [8.423, 1.592, 21.97], [3.173, 0.476, 22.262], [4.95, 3.96, 19.662], [1.423, 6.841, 21.969], [5.09, 9.552, 19.548], [10.172, 5.727, 22.262], [4.924, 3.06, 23.359], [4.82, 5.25, 18.079], [8.741, 5.944, 14.243], [4.636, 10.487, 17.953], [8.472, 5.94, 18.358], [3.01, 9.738, 14.739], [1.795, 4.787, 15.264], [3.123, 7.468, 16.457], [10.399, 6.598, 18.248], [4.685, 1.748, 14.352], [1.815, 10.132, 17.694], [0.168, 5.85, 14.539], [6.692, 1.29, 16.29], [0.586, 4.652, 12.773], [7.86, 10.245, 15.826], [7.654, 4.803, 15.528], [6.45, 6.653, 18.308], [5.007, 7.147, 14.722], [3.259, 3.832, 13.696], [6.724, 3.058, 19.962], [3.973, 0.303, 13.299], [2.78, 4.087, 11.197], [6.756, 6.489, 16.376]]}, "structure_after_r2SCAN": {"cell_angstrom": [10.5, 10.5, 29.0], "elements": "O O Si O O O O O O Si Si Si Si O O Si O Si O O O Si Si O O Si O O Si O O O O Si O Si Si O O Si O O O O O O O O Si O O O Si O O O O Si Si Si Si O Si Si O O O O O Si O O Hf O O Hf O Hf Hf O O O Hf Hf O O Hf O Hf O Hf O O O Hf O Hf O O O O O Hf O O O O O O O O O O O O O O O O Hf O O Hf Hf O O O Hf O O Hf Hf O O O Hf O O Hf Hf O Hf Hf Hf O O O O O O O Zr O O Zr O O Zr Zr Zr Sr Sr O Zr O O", "tags": "1100100101001000111011101110101010011110011010010110010101100001001110102121212121212111222222121111122122221112111121111112112222112222122121221111111111111111111111", "positions_angstrom": [[0.681, 1.512, 14.922], [4.238, 8.48, 9.835], [0.344, 5.976, 6.139], [9.718, 9.804, 5.328], [2.636, 1.958, 9.315], [4.152, 6.838, 7.826], [7.251, 0.693, 5.212], [9.439, 4.638, 10.695], [0.529, 8.757, 7.446], [6.849, 10.312, 11.354], [0.458, 9.596, 8.818], [3.5, 6.407, 6.399], [3.487, 5.448, 11.107], [6.832, 5.11, 6.689], [0.654, 3.058, 7.871], [5.507, 4.121, 6.558], [6.825, 10.398, 9.715], [9.084, 8.297, 10.992], [7.853, 5.909, 8.891], [6.113, 8.684, 7.832], [0.445, 2.569, 10.492], [5.496, 3.964, 9.657], [8.083, 5.427, 10.399], [4.323, 5.068, 5.942], [10.456, 7.967, 11.794], [1.126, 8.51, 12.748], [3.995, 5.742, 12.584], [5.189, 3.599, 8.066], [1.042, 2.076, 9.072], [5.562, 2.706, 5.686], [4.649, 5.297, 9.988], [8.28, 10.356, 7.415], [7.192, 1.231, 12.08], [6.818, 10.139, 8.098], [4.544, 0.043, 5.296], [10.492, 0.188, 14.379], [3.358, 2.418, 10.681], [5.457, 9.824, 12.031], [9.619, 9.032, 9.619], [5.759, 1.071, 5.849], [3.595, 9.379, 7.446], [2.471, 6.593, 10.512], [6.905, 4.281, 10.458], [9.48, 6.137, 7.069], [3.131, 1.435, 11.941], [8.721, 3.647, 7.419], [3.735, 7.748, 5.437], [1.714, 9.103, 9.694], [0.486, 8.895, 5.812], [9.367, 2.594, 12.462], [8.208, 6.907, 11.07], [1.92, 6.02, 6.617], [4.563, 8.34, 8.25], [5.445, 4.08, 15.068], [1.916, 9.595, 5.367], [4.943, 2.637, 10.424], [0.292, 7.362, 5.243], [2.77, 8.183, 10.458], [8.179, 1.836, 13.203], [8.717, 0.44, 5.944], [3.476, 9.358, 5.818], [0.119, 4.393, 5.66], [10.071, 3.192, 6.655], [10.289, 3.597, 11.603], [9.642, 1.796, 5.942], [0.574, 0.648, 8.442], [2.616, 8.698, 12.017], [0.785, 10.069, 13.102], [10.277, 9.478, 15.43], [8.234, 5.179, 7.556], [8.106, 9.344, 11.728], [5.866, 0.78, 7.445], [6.736, 4.857, 22.052], [0.45, 6.714, 16.274], [4.987, 5.971, 21.761], [5.409, 2.312, 15.901], [6.734, 3.484, 23.524], [3.26, 0.713, 17.995], [1.488, 2.194, 23.152], [6.967, 7.61, 19.18], [3.238, 3.485, 23.523], [8.215, -0.773, 17.655], [8.487, 7.444, 23.148], [1.854, 8.301, 15.846], [1.489, 8.699, 21.565], [9.951, 7.548, 18.876], [8.377, 3.496, 19.408], [7.148, 3.094, 17.168], [3.236, 4.857, 22.049], [3.236, 8.734, 23.524], [10.237, -0.389, 22.048], [10.237, 3.487, 23.525], [3.237, 1.044, 23.579], [6.737, 6.294, 23.577], [1.343, 8.7, 19.375], [1.488, 3.448, 21.568], [3.244, 5.79, 17.925], [1.324, 1.8, 18.107], [3.218, 4.557, 19.906], [3.241, 2.02, 16.344], [8.964, 1.844, 18.595], [8.485, 3.449, 21.569], [8.487, 2.193, 23.152], [1.773, 6.805, 18.874], [10.237, 1.046, 23.576], [3.236, 6.293, 23.574], [4.987, 0.722, 21.761], [10.237, 6.297, 23.576], [6.814, 8.521, 14.821], [10.336, 4.329, 19.819], [6.77, -0.429, 19.856], [8.485, 8.698, 21.564], [1.211, 7.428, 13.946], [10.284, -0.624, 19.955], [7.528, 2.729, 14.348], [4.628, 6.972, 18.734], [8.486, 5.973, 21.76], [5.13, 1.743, 17.948], [10.011, 4.124, 16.198], [7.184, 1.036, 18.164], [3.326, 1.974, 19.65], [6.614, 4.706, 19.913], [1.248, 2.842, 16.295], [6.736, -0.392, 22.051], [8.897, 0.521, 13.994], [3.176, 9.679, 19.876], [10.236, 8.737, 23.518], [1.488, 7.444, 23.148], [4.986, 8.695, 21.567], [1.488, 0.725, 21.761], [8.552, 8.844, 19.404], [1.666, 3.216, 19.516], [4.988, 3.446, 21.566], [6.738, 1.044, 23.577], [6.737, 8.735, 23.523], [4.987, 7.441, 23.15], [1.645, 4.394, 17.813], [8.486, 0.725, 21.76], [3.236, -0.392, 22.052], [5.008, 3.194, 19.458], [1.486, 5.974, 21.759], [5.131, 8.796, 19.372], [10.236, 4.859, 22.052], [4.988, 2.193, 23.15], [4.843, 4.517, 17.874], [8.861, 5.402, 14.228], [4.728, 9.774, 17.778], [8.5, 5.197, 18.169], [3.063, 9.352, 14.644], [1.901, 4.293, 15.108], [3.227, 6.905, 16.259], [10.443, 5.767, 17.96], [4.748, 1.353, 14.212], [1.884, 9.471, 17.557], [0.295, 5.441, 14.48], [6.812, 0.736, 16.112], [0.666, 4.427, 12.667], [7.98, 9.693, 15.591], [7.839, 4.35, 15.628], [6.468, 5.908, 18.216], [5.19, 6.727, 14.563], [3.495, 3.543, 13.57], [6.753, 2.24, 19.812], [3.941, -0.031, 13.163], [2.821, 3.922, 11.108], [6.831, 6.01, 16.29]]}, "run_times": ["melt and quench of 2 cells with the learned potential PET-MAD, 64 runs (166 atoms): 2,000 to 5,212 s each on 4 vCPUs (AMD EPYC, Intel Xeon).", "r²SCAN relaxation, 128 runs (166 atoms): 101 to 847 s each on 16 vCPUs (AMD EPYC, Intel Xeon).", "HSE06 single point, 4 runs (166 atoms): 490 to 643 s each on 16 vCPUs (AMD EPYC)."]}